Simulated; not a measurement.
{"formula": "HfTaN2", "space_group": "Pbcm", "property": "electric field gradients and quadrupole couplings", "method": {"name": "r²SCAN", "program": "dft", "known_error": "In our tests on 74 crystals, 83 quadrupole couplings of various elements lay typically 10% from the measured ones, and within 25% four times in five, though small ones can be far off."}, "notes": ["The gradients are for atoms at rest. Vzz is the tensor's principal value of largest size. A coupling is the size of eQVzz/h, for the isotope's tabulated quadrupole moment Q (Stone, IAEA, INDC(NDS)-0833, 2021). A site's number counts its element's sites in the structure's order.", "Spin–orbit coupling is left out, which can move the gradients at and beside Hf and Ta. In our tests it moved some heavy elements' by next to nothing, and Bi's in Bi₂Se₃ by over half."], "caution": "Some of these results are doubtful; see the notes after them.", "structure": {"cell": {"a": 6.096, "b": 5.265, "c": 5.518}, "sites": [["Hf", "4d", 0.1277, 0.0819, 0.25], ["Ta", "4d", 0.3785, 0.5852, 0.25], ["N", "4c", 0.3812, 0.25, 0], ["N", "4c", 0.8675, 0.25, 0]], "relaxed_in": "r²SCAN", "starting_structure": "a calculated one from the Alexandria database"}, "values": {"sites": {"Hf": {"Vzz_1e21_V_per_m2": -4.07, "asymmetry": 0.37, "isotope": "177Hf", "quadrupole_coupling_size_MHz": 331, "highest_NQR_line_MHz": 70.0}, "Ta": {"Vzz_1e21_V_per_m2": -4.82, "asymmetry": 0.44, "isotope": "181Ta", "quadrupole_coupling_size_MHz": 370, "highest_NQR_line_MHz": 77.7}, "N1": {"Vzz_1e21_V_per_m2": -1.29, "asymmetry": 0.91, "Vzz_axis": "at 45° to its shortest bond (to Ta)", "isotope": "14N", "quadrupole_coupling_size_MHz": 0.635, "highest_NQR_line_MHz": 0.621}, "N2": {"Vzz_1e21_V_per_m2": -1.67, "asymmetry": 0.36, "Vzz_axis": "at 66° to its shortest bond (to Ta)", "isotope": "14N", "quadrupole_coupling_size_MHz": 0.826, "highest_NQR_line_MHz": 0.693}}}, "ground_state": {"method": "r²SCAN", "program": "dft", "energy_above_hull_meV_per_atom": 102, "magnetic_order": "none"}, "notes_on_the_results": {"notes": ["By Löwdin's projections, N1's p orbital along the axis of Vzz holds 1.43 electrons, and the two across it 1.40 each on average; N2's p orbital along the axis of Vzz holds 1.44 electrons, and the two across it 1.40 each on average. These counts move charge from anions to cations, so they compare only between sites with like neighbours, and to about 0.03 electron. In our tests an imbalance of under 0.2 electron followed the gradient poorly.", "At Hf and Ta, a coarser mesh of k-points may change the gradient by up to a quarter, or by 0.04 × 10²¹ V/m² where it is small.", "Where the asymmetry is near 1, Vzz's sign and axis say little."]}, "run_times": {"this_property": ["r²SCAN single point with electric field gradients, 2 runs (16 atoms): 13 s (504 k-points) and 24 s (1,080 k-points) on 16 vCPUs (AMD EPYC).", "r²SCAN single point (16 atoms, 504 k-points): 14 s on 16 vCPUs (AMD EPYC).", "Together these used 14 vCPU-minutes."]}}